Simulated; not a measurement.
{"formula": "Cu2HgSiS4", "space_group": "Pmn2_1", "property": "point defect", "of": {"defect": "La on Hg's site"}, "method": {"name": "r²SCAN supercell at one k-point, searched from several starting structures in PBEsol, corrected for its size, and set against HSE06's band edges", "program": "VASP 6.6.1, with our DFT code for the band edges and the permittivity, and pydefect 0.10.1 for the correction", "known_error": "Twenty donors' levels were 0.15 eV from measured ones on average, but the seven deeper than 0.1 eV were 0.4 off and the worst 1.4; formation energies were 0.5 eV off for Schottky and Frenkel pairs, nearly all in halides, and a like calculation of neutral oxygen vacancies was 0.8 eV off."}, "notes": ["Charges from +1 to −1 were calculated, in a supercell of 64 atoms whose images lie 11.8 Å apart. There, at one mean-value k-point, away from Γ, VASP relaxed nine defect structures with PBEsol, and then, with r²SCAN, the best at each charge that the defect held. A relaxation stops, often at its first step in the second functional, once it is predicted to gain under 4 meV more in the first or 8 meV in the second, and that gain is counted. One that runs out of steps may have up to 50 meV left. The size correction (after Kumagai and Oba) uses a static permittivity of 10.2 to 15.0 by axis.", "This La has its usual valence at a charge of +1, so at −1 the last electrons may be trapped on the host's atoms beside it. Only the nearest neighbours are listed, so longer bonds may be left out.", "The remaining notes are on the crystal's structure and ground state.", "r²SCAN puts Cu's and Ag's filled d levels too high, so such a compound's gap is typically 0.6 to 1.1 eV too narrow, and can close."], "caution": "Some of these results are doubtful; see the notes after them.", "structure": {"cell": {"a": 7.609, "b": 6.447, "c": 6.266}, "sites": [["Cu", "4b", 0.2489, 0.1734, 0], ["Hg", "2a", 0, 0.3478, 0.4948], ["Si", "2a", 0, 0.6813, 0.0055], ["S", "2a", 0, 0.3576, 0.0893], ["S", "2a", 0, 0.7116, 0.6647], ["S", "4b", 0.2228, 0.8407, 0.1362]], "relaxed_in": "r²SCAN", "starting_structure": "a calculated one from the Materials Project"}, "values": {"host_band_gap_eV": 1.64, "stable_charges": [1, -1], "further_charges_may_be_stable": true, "transition_levels": [{"charges": "+1/-1", "above_valence_band_eV": 1.52, "below_conduction_band_eV": 0.12}], "formation_energy_with_fermi_level_at_valence_band_top_eV": {"+1": 0.63, "-1": 3.67}, "formation_energy_with_fermi_level_in_mid_gap_eV": 1.45, "growth_for_these_energies": {"favours_the_defect": "most", "chemical_potentials_from_elements_at_0_K_eV": {"La": -5.9, "Hg": 0.0}, "in_equilibrium_with": ["elemental Hg", "solid SiS₂ from the Materials Project", "solid Cu₃SiS₄ from Alexandria", "solid La₃CuSiS₇ from the Materials Project"]}}, "ground_state": {"method": "r²SCAN", "program": "our DFT code", "energy_above_hull_meV_per_atom": 0, "magnetic_order": "none"}, "notes_on_the_results": {"notes": ["Aligned by the mean electrostatic potential, HSE06's valence-band top lies 0.72 eV below r²SCAN's, and its conduction-band bottom 0.17 eV above r²SCAN's, whose gap is 0.75 eV with the supercell's settings. These values leave out spin–orbit coupling, which hardly changes the ground state's gap. Unless it is said below, a deep level stays put while those edges move, so its depth changes by that edge's shift.", "The level (+1/−1) takes more than one electron at once, but there the charge 0 lies 0.10 eV higher by a hydrogen-like estimate, so near that a negative U isn't shown.", "At a charge of +1, it has 4 S at 2.75 to 2.82 Å, where Hg had 4 S at 2.54 to 2.59 Å, and lies 0.4 Å off the site. At a charge of −1, it has 6 S at 2.77 to 3.18 Å, where Hg had 4 S at 2.54 to 2.59 Å, and lies 0.6 Å off the site, and 2 S atoms have moved 0.6 to 0.8 Å towards the defect's site.", "At a charge of −1 at least one starting structure didn't settle, or rearranged the whole cell, and is left out. Where La has a partly filled d or f shell, its levels are less sure, since r²SCAN misplaces such a shell."]}, "run_times": {"this_property": ["Our DFT code, r²SCAN single point (16 atoms, 36 k-points): 13 s on 4 vCPUs (AMD EPYC).", "Our DFT code, HSE06 single point with band energies (16 atoms, 54 k-points, bands at 2 k-points): 2.4 min on 16 vCPUs (AMD EPYC).", "Our DFT code, r²SCAN single point with band energies (16 atoms, 64 k-points, bands at 4 k-points): 13 s on 4 vCPUs (AMD EPYC).", "Our DFT code, r²SCAN DFPT Γ-point phonons, permittivity and Born charges with their ground state (16 atoms, 120 k-points, 504-point k-mesh for the density and further k-points of its own for the field's response): 3.1 min on 16 vCPUs (AMD EPYC).", "pydefect, finite-size charge corrections, 9 runs: 2 s each on 4 vCPUs (Intel Xeon), summing to 18 s.", "Its runs, timed or not, include those on the perfect crystal, and any on an element, but not those behind its hull of competing phases."]}}